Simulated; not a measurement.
{"formula": "Sr2Co2As2N", "space_group": "C2/m", "property": "magnetic ground state among collinear orders", "method": {"name": "r²SCAN", "program": "dft", "known_error": "On metals of V to Ni other than oxides and halides in our tests, it told rightly whether a magnet has a net moment or is an antiferromagnet in 82 of 96, made strong magnets' net moments 14% too large on average, and gave moments to 13 of 22 that have no magnetic order. Its competing phases and elements may have used any of our builds. Put on one zero, their energies agreed within 0.13 meV per atom in nine of ten, but about one magnetic run in fifty ended in another state."}, "notes": ["The moments are spins alone, and a site's is that within a sphere whose radius is about 0.4 of its atom's shortest bond.", "Plain r²SCAN's moments in the antiferromagnetic metals that we tested were about right where the measured ones are large, but 1 to 2 μB too high where those are about 2 μB or less. Plain r²SCAN also gives moments, small or large, to many metals that have no magnetic order."], "caution": "Some of these results are doubtful; see the notes after them.", "values": {"magnetic_order": "antiferromagnetic", "kind_of_order_is_decided_in_this_method": true, "net_moment_μB_per_formula_unit": 0.0, "site_moments_μB": {"Co": [1.5, -1.5]}, "list_of_orders": [{"order": "spins opposed in half of the Co–Co pairs at 3.06 Å, all at 3.55 Å, half at 5.77 Å, half at 6.38 Å, none at 6.40 Å and half at 6.45 Å", "energy_meV_per_magnetic_atom": -102}, {"order": "the ground state's order (spins opposed in half of the Co–Co pairs at 3.06 Å, all at 3.55 Å, half at 5.77 Å, half at 6.38 Å, all at 6.40 Å and half at 6.45 Å)", "energy_meV_per_magnetic_atom": -101}, {"order": "spins opposed in none of the Co–Co pairs at 3.06 Å, all at 3.55 Å, none at 5.77 Å, none at 6.38 Å, all at 6.40 Å and all at 6.45 Å", "energy_meV_per_magnetic_atom": -88}, {"order": "spins opposed in all of the Co–Co pairs at 3.06 Å, all at 3.55 Å, all at 5.77 Å, all at 6.38 Å, all at 6.40 Å and none at 6.45 Å", "energy_meV_per_magnetic_atom": -85}, {"order": "parallel spins (1.0 μB on Co)", "energy_meV_per_magnetic_atom": 0}]}, "structure": {"cell": {"a": 11.323, "b": 3.959, "c": 7.137, "beta": 124.13}, "sites": [["Sr", "4i", 0.4455, 0, 0.6996], ["Co", "4i", 0.1767, 0, 0.0673], ["As", "4i", 0.1886, 0, 0.7411], ["N", "2a", 0, 0, 0]], "relaxed_in": "r²SCAN", "starting_structure": "a calculated one from the Alexandria database"}, "ground_state": {"method": "r²SCAN", "program": "dft", "energy_above_hull_meV_per_atom": 0}, "notes_on_the_results": {"notes": ["By their coarse meshes of k-points, the list's energies can be several meV off.", "Spins are opposed in half of the Co–Co pairs at 3.06 Å and in all at 3.55 Å. The spins form (111) layers 1.5 Å apart, two up and two down. The pairs that N bridges at over 140° are Co–N–Co at 3.55 Å (180°), all opposed.", "This is the lowest state found from 22 collinear starts. The list's distances and energies, per Co, are from rougher runs with fewer k-points, on one structure close to the final one. With the two compared states relaxed and with the full k-points, this state lies 88 meV per Co below parallel spins. The order that is lowest in the list ends 1.1 meV per Co above this one. The list leaves out further states, from −76 up.", "Parallel spins gain 5.5 meV per Co over the state without moments, to which they first led, when they are relaxed from the opposed order's symmetrised structure and larger moments. That shifts atoms by up to 0.07 Å, and the gain includes any tilts or other moves that come with it. The comparison of the orders is with that state.", "In its magnetic order, a distortion strains the crystal by up to 1.2% and shifts atoms by up to 0.08 Å, which is averaged out in the structure that is given."]}}